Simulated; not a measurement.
{"formula": "K2NiP2", "space_group": "Cmcm", "property": "large polarons", "method": {"name": "r²SCAN, by Fröhlich's model and Feynman's solution of it, from the band masses, the Born charges and the vibrations at Γ", "program": "dft", "known_error": "In our tests on six simple semiconductors and halides, the electrons' coupling lay within 20% of the value that follows from measurements in five (listed by Devreese, arXiv:cond-mat/0004497) and was half of it in CuCl (whose measured phonon we took from memory), and holes, edges of d or f bands and compounds of Pb, Bi or Po weren't tested."}, "notes": ["Masses are in electron masses, at the polar phonons' energy from each band edge, and α is the Fröhlich coupling. The model leaves out short-range forces, which can trap a carrier whatever its α.", "Here k is in the reciprocal vectors of the cell that is given."], "caution": "Some of these results are doubtful; see the notes after them.", "structure": {"cell": {"a": 6.407, "b": 13.724, "c": 5.55}, "sites": [["K", "4c", 0, 0.2125, 0.25], ["K", "4c", 0, 0.5843, 0.25], ["Ni", "4a", 0, 0, 0], ["P", "8g", 0.1698, 0.8998, 0.25]], "relaxed_in": "r²SCAN", "starting_structure": "a measured one from the Crystallography Open Database"}, "values": {"electron_frohlich_coupling": null, "electron_polaron_binding_meV": null, "electron_polaron_mass_m_e": null, "hole_frohlich_coupling": null, "hole_polaron_binding_meV": null, "hole_polaron_mass_m_e": null, "mean_longitudinal_polar_phonon_meV": 20}, "ground_state": {"method": "r²SCAN", "program": "dft", "energy_above_hull_meV_per_atom": 0, "magnetic_order": "none"}, "notes_on_the_results": {"notes": ["ε∞ is 7.27 and ε₀ is 11.4, and 1/ε∞ − 1/ε₀, as a mean over directions, is 0.0540. The longitudinal polar modes that screen most lie between 13 and 31 meV.", "Electrons, at a point near k = (0.55, 0, 0.32): the conductivity mass is 1.1, and α uses ⟨√m⟩² = 1.3. Summed over the polar modes, α is 1.57, and with a mean phonon of 20 meV the length √(ħ/2mω) is 12.2 Å. The polaron is bound by 31.9 meV, and its mass is 1.6. With the band's anisotropy, the coupling is taken to add to the polaron's mass as α = 1.95 would in a round band. By direction and band, the masses run from about 0.58 to 2.2 or more, so one mass stands for them only roughly. None of these numbers for the electrons counts as a value, since in r²SCAN another valley at the zone-boundary point k = (0.5, 0.5, 0), or a flat stretch of the band, lies within 0.05 eV of their edge, and the model leaves that out.", "Holes, at the zone-boundary point k = (0, 1, 0): the conductivity mass is 1.1, and α uses ⟨√m⟩² = 3.0. Summed over the polar modes, α is 2.93, and with a mean phonon of 21 meV the length √(ħ/2mω) is 7.8 Å. The polaron is bound by 62.9 meV, and its mass is 3.8. With the band's anisotropy, the coupling is taken to add to the polaron's mass as α = 4.83 would in a round band. By direction and band, the masses run from about 0.39 to 90 or more, so one mass stands for them only roughly. None of these numbers for the holes counts as a value, since in some directions their band turns back short of the energy at which its mass is fitted, which can make the conductivity mass several times too light.", "With so narrow a calculated gap, ε∞ and a light band's mass can be far off, and the polarons' values with them.", "The remaining notes are on the crystal's structure and ground state.", "At its size, the gap in r²SCAN is typically 20 to 40% too narrow, by our tests, and can be under half the real one."]}, "run_times": {"this_property": ["r²SCAN DFPT Γ-point phonons, permittivity and Born charges with their ground state (10 atoms, 160 k-points, further k-points of its own for the field's response): 1.7 min on 16 vCPUs (Intel Xeon).", "r²SCAN single point with band energies (10 atoms, 90 k-points, bands at 197 k-points): 11 s on 16 vCPUs (Intel Xeon).", "r²SCAN single point with band energies, 6 runs (10 atoms, 90 k-points): from 10 s (bands at 5 k-points) to 24 s (bands at 56 k-points) on 4 vCPUs (Intel Xeon), summing to 89 s.", "Together these used 36 vCPU-minutes."]}}